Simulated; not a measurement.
{"formula": "Zr2ZnN", "space_group": "Cmcm", "property": "surface energy and work function", "of": {"face": "(0 0 1)", "termination": "Zr2ZnN, with Zr2ZnN at 2.22 Å beneath it as cut"}, "method": {"name": "r²SCAN on a slab", "program": "dft", "known_error": "In our r²SCAN tests, work functions were 0.2 eV too low on average and up to 0.7 (37 faces of 16 crystals), and five elements' mean surface energies within 21% of measurement; compounds' are untested."}, "notes": ["The surface stress is rough: in our test on one face of a metal, it went from 0.8 to 1.9 N/m with the mesh and the thickness.", "The cut breaks 21.3 Zr–Zr (3.09 to 3.28 Å), 14.2 Zr–Zn (2.99 Å), 7.1 Zr–N (2.23 Å) and 3.6 Zn–Zn (2.59 Å) bonds per nm², for the two new faces together.", "The slab is bare and stoichiometric. A learned potential (PET-OMat) chose its cut and starting positions, from which r²SCAN relaxed it. A reconstruction may have been missed, and no other thickness was tried."], "structure": {"cell": {"a": 3.282, "b": 17.129, "c": 4.44}, "sites": [["Zr", "4c", 0, 0.106, 0.25], ["Zr", "4c", 0, 0.2902, 0.25], ["Zn", "4c", 0, 0.461, 0.25], ["N", "4c", 0, 0.6975, 0.25]], "relaxed_in": "r²SCAN", "starting_structure": "a calculated one, made by putting other elements into a structure from the Materials Project or the Crystallography Open Database and relaxing it with the learned potential PET-OMat", "slab": {"atoms": 24, "thickness_A": 13.3, "surface_cell": {"a": 3.28, "b": 8.72, "gamma": 100.8}}}, "values": {"surface_energy_J_per_m2": 1.71, "work_function_eV": 3.44, "tensile_surface_stress_averaged_over_directions_N_per_m": 2.1, "outer_atoms_move_out_from_slab_middle_A": {"Zr": {"least": -0.22, "greatest": -0.03}, "Zn": -0.05, "N": 0.12}}, "ground_state": {"method": "r²SCAN", "program": "dft", "energy_above_hull_meV_per_atom": 27, "magnetic_order": "none"}, "run_times": {"this_property": ["The learned potential PET-OMat, first guess at the structure, which DFT may not use (8 atoms): 14 s on 4 vCPUs (AMD EPYC).", "The learned potential PET-OMat, screening and relaxations of candidate slabs, 4 runs (at most 112 atoms): from 25 s (1 face) to 1.9 min (14 faces) on 16 vCPUs, summing to 3.4 min.", "r²SCAN relaxation in a fixed cell, 2 runs (cell with vacuum): 17 s (16 atoms, 99 k-points, 4 steps) and 45 s (24 atoms, 44 k-points, 7 steps) on 16 vCPUs (Intel Xeon).", "r²SCAN single point, 2 runs (cell with vacuum): 23 s (16 atoms, 221 k-points) and 61 s (24 atoms, 102 k-points) on 16 vCPUs (Intel Xeon).", "r²SCAN single point (8 atoms, 1,734 k-points): 84 s on 4 vCPUs (Intel Xeon 6975P-C).", "r²SCAN single point, 2 runs: 49 s (8 atoms, 1,768 k-points) and 1.8 min (24 atoms, 119 k-points, cell with vacuum) on 4 vCPUs (Intel Xeon 6975P-C).", "r²SCAN single point (8 atoms, 1,785 k-points): 13 s on 16 vCPUs (AMD EPYC).", "r²SCAN relaxation in a fixed cell (24 atoms, 55 k-points, cell with vacuum, 5 steps): 2.1 min on 4 vCPUs (Intel Xeon).", "Together these used 2.0 vCPU-hours.", "These runs were for 3 cuts of its faces together."]}}